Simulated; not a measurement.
{"formula": "PtB", "space_group": "P-3m1", "property": "optical response and colour of a metal", "method": {"name": "r²SCAN", "program": "dft", "known_error": "In our tests on 21 metals, its reflectance near 633 nm missed the measured one by 4 percentage points in the median, but by 19 to 28 in copper, TiN and AuAl₂, and in an earlier test by 38 in VN."}, "notes": ["The spectrum is that of independent particles, without local fields or spin–orbit coupling. The free electrons' damping isn't calculated, but taken as 0.1 eV. The transitions between bands are smeared by 0.1 eV, and their lifetimes, which would smooth peaks and dips, are left out.", "A reflectance is a flat surface's at normal incidence, and the colour is that of its mirror reflection in daylight. They and ε are means over polarisations. The film is free-standing and has that mean ε, and the sunlight is AM1.5G. The sphere is far smaller than the wavelength, and a value for a range is a mean over photon energy.", "The lowest plasmon is taken as the first energy at which ε₁ rises through zero with an ε₂ under 2, or under 5 if that zero is sharp. The strongest peak of energy loss can lie far higher. Over 8 eV ε₁ often grazes zero, so the plasmon can be many eV wide, and another zero could have counted. Its energy hasn't been tested against measurement."], "values": {"unscreened_plasma_energy_of_free_electrons_eV": 3.32, "least_unscreened_plasma_energy_over_polarisations_eV": 2.04, "polarisation_of_plasmon_and_onset": "across c", "lowest_plasmon_eV": 17.29, "interband_onset_eV": 0.41, "reflectance_percent": {"450 nm": 49, "550 nm": 54, "633 nm": 53, "650 nm": 53}, "permittivity_at_633_nm": {"ε1": 12, "ε2": 26}, "interband_ε2": {"0.5 eV": 6.2, "0.75 eV": 21, "1 eV": 30, "1.25 eV": 20, "1.5 eV": 19, "2 eV": 26, "3 eV": 14, "5 eV": 9.1}, "colour_CIELAB": {"L*": 78, "a*": -2, "b*": 4, "C*": 5}, "sunlight_absorbed_by_an_opaque_piece_percent": 49, "daylight_through_a_10_nm_film_percent": 18, "width_of_hyperbolic_range_eV": 0.13, "absorption_of_a_small_sphere_in_water_um2_per_um3": {"400 to 700 nm": 12, "700 to 1350 nm": 4.0}, "mean_interband_ε2_from_800_to_2500_nm": 21}, "structure": {"cell": {"a": 3.089, "c": 5.619}, "sites": [["Pt", "2d", "1/3", "2/3", 0.2072], ["B", "2d", "1/3", "2/3", 0.5874]], "relaxed_in": "r²SCAN", "starting_structure": "a calculated one from the Open Quantum Materials Database"}, "ground_state": {"method": "r²SCAN", "program": "dft", "energy_above_hull_meV_per_atom": 9, "magnetic_order": "none"}, "notes_on_the_results": {"notes": ["The DFT code found the electrons' ground state again for the spectrum, with its own PAW datasets, at the structure that an earlier build had relaxed. The spectrum's ε₁ includes, at each photon energy, the part from the empty bands above those that are summed, and from the atoms' cores where their datasets allow that.", "The free electrons' plasma energy is 3.32 eV (3.8 across c and 2.0 along c). The plasmon is given for light polarised across c, where the crystal conducts best. That polarisation's ε₁ first rises through zero at 0.56 eV, but with an ε₂ of 15 that is too damped to count as a plasmon. The lowest zero that is sharp, or has little loss, is the plasmon at 17.29 eV.", "Up to 8 eV, the mean ε₂ of the transitions between bands has local peaks of 32 at 1.0 eV, 26 at 2.1 eV and 11 at 5.2 eV. For light polarised across c, the ε₂ of the transitions between bands first reaches 1 at 0.41 eV. A clear window, in which it stays under 1 just above the plasmon, is looked for only where the plasmon lies under 5 eV.", "The absorption of a small sphere of it in water has no strong, clear peak between 0.5 and 5 eV, but rises to 44 μm² per μm³ by 5 eV. The sphere's plasmon needs ε₁ near −3.5 and a small ε₂.", "From 0.35 eV to 0.48 eV the crystal is hyperbolic: ε₁ is negative for one polarisation and positive for another, and in both larger in size than ε₂. The loss matters least at 0.40 eV, where ε is −46 + 22i across c and 20 + 9.7i along c. Its lower end is set by the positive ε₁, and just beyond it ε is 8.4 + 11i along c. Its upper end is set by the negative ε₁, and just beyond it ε is −15 + 15i across c."]}, "run_times": {"this_property": ["r²SCAN single point with independent-particle optics (4 atoms, 1,536 k-points, 27 empty bands, k·p interpolation between the k-points): 10 s on 16 vCPUs (Intel Xeon)."]}}